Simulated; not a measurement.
{"material": "HfNi₂Si₂ on InAlAs₂(001)", "family": "metallic compounds on III–V and II–VI semiconductors", "design": {"semiconductor": "InAlAs2", "face": "(001)", "contact": "HfNi2Si2"}, "name": "HfNi₂Si₂ on InAlAs₂(001)", "semiconductor": "InAlAs2", "semiconductor_face": "(001)", "contact": "HfNi2Si2", "contact_structure": "relaxed from COD 1539240", "contact_space_group": "I4/mmm", "spin": "none, so any magnetic order is left out", "terminating_element": null, "segregated_element": null, "method": "Periodic cells of alternating semiconductor and contact, each with two interfaces and its own orientation of the contact, which takes the strain. The learned potential PET-MAD chose each cell's endings and arrangement. Our DFT code then relaxed all but the semiconductor's middle in r²SCAN (PAW, 480 eV). A barrier joins r²SCAN's Fermi level to the bulk's HSE06 band edges through the electrostatic potential in that middle, with spin–orbit coupling in the valence edge. It and the interface energy are means of the cell's two interfaces. The interface energy is against the bulk semiconductor and the strained contact, whose strain energy is the learned potential's, at the chemical potentials given, which are in the middle of any range that is left free, and against the pure element for any added atoms. That with no reservoir has each cell at the potentials that favour it least, of those that the two crystals allow with the difference between the two mixed elements held as given. A relaxation has settled once its forces are under 0.12 eV/Å and the next step promises under 0.03 eV, or once they are under 0.35 eV/Å and two steps have gained under 0.03 eV.", "check_against_measurements": {"summary": "This method failed its comparison with measurements on such contacts. Against 47 published barriers of cleanly laid contacts on III–V crystals, nearly all pure metals and two on an antimony-covered face, it was 0.30 eV off (root mean square), and 0.19 eV too low on average. The difference between two contacts on one crystal was 0.22 eV off, which is worse than the 0.17 eV of predicting none, though the difference between two semiconductors under one metal did beat that. These compounds, the ordered alloys and interface energies are unchecked. So these values are this method's, and aren't known to be a real contact's.", "properties": {}}, "notes": ["with one cell, the barrier is that of the arrangement found, and another search could give a different one", "arsenic's chemical potential is against its layers as r²SCAN relaxed them, which lie much further apart than in grey arsenic", "every interface is clean and at 0 K; the search lets the outer 3 to 4 Å of each crystal mix, which for a reactive metal can take up most or all of the contact, as that may be only 11 Å thick", "the search is short and can miss the lowest arrangement, and the barriers have no image lowering or band bending", "the k-mesh is shifted to leave out the zone's centre, so states at a band's very edge aren't sampled; a negative barrier means that the Fermi level lies in the band, and its size is rough", "VASP supplied the band edges' small steps from the k-mesh to the true extrema, and the spin–orbit shift", "the two mixed elements' chemical potentials differ as the energies of formation of InAs and AlAs do, or as nearly as the contact allows", "InAlAs₂ is an ordered crystal, which stands for the alloy with equal parts"], "caution": "Some of these results are doubtful; see the notes after them.", "electron_barrier_eV": 0.63, "hole_barrier_eV": 0.73, "hse06_band_gap_eV": 1.36, "interface_energy_J_per_m2": 0.87, "interface_energy_with_no_reservoir_J_per_m2": 2.51, "values_are": "means over the cells", "cells_without_a_result": 0, "barrier_standard_error_eV": 0.14, "barrier_standard_error_is": "from the 0.14 eV by which such a contact's cells usually scatter", "chemical_potentials_against_the_elements_eV": {"In": -0.37, "Al": -0.85, "As": -0.37, "Hf": -1.29, "Ni": -0.65, "Si": -0.65}, "cells": [{"contact_face": "(001)", "contact_strains_percent": [-0.2, -0.2], "area_angstrom2": 69.1, "formula": "Al16As37Hf20In16Ni30Si31", "electron_barrier_eV": 0.63, "hole_barrier_eV": 0.73, "interface_energy_J_per_m2": 0.87, "rough_electron_barriers_at_the_semiconductors_upper_and_lower_faces_from_the_field_in_its_middle_eV": [0.51, 0.74], "k_mesh": [4, 4, 1], "largest_force_eV_per_angstrom": 0.054, "relaxation_settled": true, "thickest_mixed_layer_angstrom": 0.0, "contact_atoms": 81, "contact_atoms_over_3.6_angstrom_from_the_semiconductors": 61, "structure_from_the_learned_potential": {"lattice_angstrom": [[8.311, 0.0, 0.0], [0.0, 8.311, 0.0], [-4.155, -0.355, 41.222]], "species": ["Ni", "Ni", "Ni", "Ni", "Ni", "Ni", "Ni", "Ni", "Ni", "Ni", "Si", "Si", "Si", "Si", "Si", "Hf", "Hf", "Hf", "Hf", "Hf", "As", "As", "As", "As", "As", "In", "In", "In", "In", "As", "As", "As", "As", "Al", "Al", "Al", "Al", "As", "As", "As", "As", "In", "In", "In", "In", "As", "As", "As", "As", "Al", "Al", "Al", "Al", "As", "As", "As", "As", "In", "In", "In", "In", "As", "As", "As", "As", "Al", "Al", "Al", "Al", "As", "As", "As", "As", "In", "In", "In", "In", "As", "As", "As", "As", "Al", "Al", "Al", "Al", "As", "As", "As", "Si", "As", "Hf", "Hf", "Hf", "Hf", "Hf", "Si", "Si", "Si", "Si", "Si", "Ni", "Ni", "Ni", "Ni", "Ni", "Ni", "Ni", "Ni", "Ni", "Ni", "Si", "Si", "Si", "Si", "Si", "Hf", "Hf", "Hf", "Hf", "Hf", "Si", "Si", "Si", "Si", "Si", "Ni", "Ni", "Ni", "Ni", "Ni", "Ni", "Ni", "Ni", "Ni", "Ni", "Si", "Si", "Si", "Si", "Si", "Hf", "Hf", "Hf", "Hf", "Hf", "Si", "Si", "Si", "Si", "Si"], "cartesian_positions_angstrom": [[2.916, 6.648, -15.84], [1.247, 1.663, -15.838], [6.238, 8.311, -15.828], [3.738, 0.83, -15.827], [0.423, 7.477, -15.827], [2.08, 4.153, -15.816], [5.408, 5.807, -15.816], [7.064, 2.499, -15.816], [4.572, 3.323, -15.798], [7.902, 4.986, -15.798], [2.898, 2.474, -14.605], [4.577, 7.481, -14.619], [1.267, 5.833, -14.606], [7.899, 0.826, -14.617], [6.238, 4.153, -14.584], [0.4, 3.32, -13.536], [3.761, 4.992, -13.537], [5.404, 1.637, -13.456], [2.08, 8.311, -13.509], [7.065, 6.675, -13.454], [2.93, 2.601, -12.266], [4.52, 7.497, -12.292], [1.232, 5.719, -12.265], [7.947, 0.816, -12.29], [6.236, 4.156, -12.22], [6.551, 6.447, -10.418], [5.927, 1.875, -10.413], [1.992, 1.432, -9.952], [2.169, 6.892, -9.946], [4.38, 6.233, -8.717], [8.096, 2.093, -8.716], [4.107, 2.075, -8.52], [0.053, 6.248, -8.52], [-0.045, 0.052, -7.242], [-0.007, 4.121, -7.274], [4.206, 8.271, -7.242], [4.164, 4.205, -7.276], [6.236, 0.001, -5.863], [6.234, 4.156, -5.908], [2.081, 0.001, -5.93], [2.079, 4.156, -5.926], [6.233, 6.233, -4.298], [6.233, 2.078, -4.298], [2.078, 6.233, -4.298], [2.078, 2.078, -4.298], [0.0, 6.233, -2.695], [0.0, 2.078, -2.695], [4.156, 6.233, -2.695], [4.156, 2.078, -2.695], [0.0, 0.0, -1.348], [0.0, 4.156, -1.348], [4.156, 8.311, -1.348], [4.156, 4.156, -1.348], [6.233, 0.0, 0.0], [6.233, 4.156, 0.0], [2.078, 0.0, 0.0], [2.078, 4.156, 0.0], [6.233, 6.233, 1.603], [6.233, 2.078, 1.603], [2.078, 6.233, 1.603], [2.078, 2.078, 1.603], [0.0, 6.233, 3.206], [0.0, 2.078, 3.206], [4.156, 6.233, 3.206], [4.156, 2.078, 3.206], [0.0, 0.0, 4.554], [0.0, 4.156, 4.554], [4.156, 8.311, 4.554], [4.156, 4.156, 4.554], [6.234, -0.027, 5.941], [6.231, 4.184, 5.917], [2.079, -0.019, 5.856], [2.076, 4.151, 5.929], [2.012, 2.014, 7.471], [6.133, 2.098, 7.486], [2.188, 6.271, 7.492], [6.282, 6.215, 7.594], [8.215, 2.089, 9.105], [4.06, 2.031, 9.108], [0.143, 6.251, 9.15], [4.199, 6.236, 9.218], [0.812, 4.092, 10.292], [3.502, 4.119, 10.414], [8.226, 0.028, 10.474], [4.048, 0.055, 10.634], [6.253, 7.924, 12.094], [1.355, 1.259, 12.178], [2.868, 6.382, 12.237], [4.662, 2.893, 12.244], [7.752, 4.666, 12.264], [2.118, 3.792, 13.365], [5.362, 5.457, 13.462], [3.751, 0.514, 13.477], [7.033, 2.146, 13.498], [0.454, 7.108, 13.527], [4.558, 3.006, 14.522], [6.239, 7.953, 14.513], [1.241, 1.305, 14.545], [2.913, 6.299, 14.578], [7.928, 4.605, 14.587], [7.071, 6.294, 15.751], [5.407, 1.318, 15.753], [7.888, 0.469, 15.758], [4.589, 7.132, 15.769], [2.912, 2.144, 15.769], [6.236, 3.801, 15.784], [1.257, 5.462, 15.789], [0.427, 2.952, 15.788], [2.077, 7.967, 15.791], [3.744, 4.639, 15.797], [7.066, 2.132, 17.04], [3.752, 0.484, 17.036], [0.413, 7.126, 17.041], [5.415, 5.471, 17.042], [2.084, 3.796, 17.051], [7.901, 4.63, 18.189], [4.578, 2.971, 18.181], [1.249, 1.306, 18.185], [6.238, 7.956, 18.181], [2.914, 6.297, 18.187], [7.069, 2.138, 19.327], [3.746, 0.479, 19.325], [0.419, 7.124, 19.328], [5.408, 5.464, 19.328], [2.084, 3.8, 19.334], [0.419, 2.968, 20.588], [5.406, 1.309, 20.587], [2.083, 7.956, 20.586], [7.07, 6.292, 20.588], [3.746, 4.632, 20.588], [6.239, 3.801, 20.589], [2.914, 2.138, 20.591], [7.902, 0.477, 20.588], [4.575, 7.127, 20.587], [1.252, 5.464, 20.59], [7.902, 4.63, 21.849], [4.576, 2.971, 21.849], [1.252, 1.307, 21.849], [6.239, 7.957, 21.843], [2.916, 6.294, 21.848], [0.42, 7.123, 22.991], [5.408, 5.461, 22.991], [2.082, 3.799, 22.994], [7.068, 2.138, 22.991], [3.744, 0.476, 22.992], [7.903, 4.622, 24.134], [4.571, 2.976, 24.134], [1.248, 1.31, 24.135], [6.237, 7.955, 24.125], [2.914, 6.287, 24.135]]}, "structure_relaxed_in_r2scan": {"lattice_angstrom": [[8.311, 0.0, 0.0], [0.0, 8.311, 0.0], [-4.15, -0.358, 41.247]], "species": ["Ni", "Ni", "Ni", "Ni", "Ni", "Ni", "Ni", "Ni", "Ni", "Ni", "Si", "Si", "Si", "Si", "Si", "Hf", "Hf", "Hf", "Hf", "Hf", "As", "As", "As", "As", "As", "In", "In", "In", "In", "As", "As", "As", "As", "Al", "Al", "Al", "Al", "As", "As", "As", "As", "In", "In", "In", "In", "As", "As", "As", "As", "Al", "Al", "Al", "Al", "As", "As", "As", "As", "In", "In", "In", "In", "As", "As", "As", "As", "Al", "Al", "Al", "Al", "As", "As", "As", "As", "In", "In", "In", "In", "As", "As", "As", "As", "Al", "Al", "Al", "Al", "As", "As", "As", "Si", "As", "Hf", "Hf", "Hf", "Hf", "Hf", "Si", "Si", "Si", "Si", "Si", "Ni", "Ni", "Ni", "Ni", "Ni", "Ni", "Ni", "Ni", "Ni", "Ni", "Si", "Si", "Si", "Si", "Si", "Hf", "Hf", "Hf", "Hf", "Hf", "Si", "Si", "Si", "Si", "Si", "Ni", "Ni", "Ni", "Ni", "Ni", "Ni", "Ni", "Ni", "Ni", "Ni", "Si", "Si", "Si", "Si", "Si", "Hf", "Hf", "Hf", "Hf", "Hf", "Si", "Si", "Si", "Si", "Si"], "cartesian_positions_angstrom": [[2.916, 6.651, -15.847], [1.245, 1.663, -15.846], [6.236, 8.312, -15.833], [3.735, 0.829, -15.839], [0.424, 7.484, -15.837], [2.08, 4.157, -15.819], [5.407, 5.81, -15.821], [7.064, 2.505, -15.82], [4.572, 3.326, -15.809], [7.9, 4.988, -15.809], [2.904, 2.477, -14.625], [4.579, 7.485, -14.624], [1.257, 5.836, -14.624], [7.893, 0.83, -14.625], [6.236, 4.158, -14.592], [0.403, 3.311, -13.55], [3.756, 5.004, -13.555], [5.402, 1.627, -13.47], [2.08, 8.313, -13.557], [7.071, 6.686, -13.467], [2.948, 2.589, -12.262], [4.501, 7.491, -12.278], [1.215, 5.725, -12.261], [7.969, 0.825, -12.279], [6.241, 4.152, -12.215], [6.59, 6.43, -10.432], [5.886, 1.884, -10.428], [1.978, 1.418, -9.968], [2.182, 6.896, -9.967], [4.395, 6.234, -8.718], [8.079, 2.082, -8.716], [4.089, 2.082, -8.512], [0.07, 6.233, -8.511], [-0.046, 0.042, -7.247], [-0.006, 4.107, -7.27], [4.206, 8.272, -7.248], [4.165, 4.209, -7.272], [6.235, 0.0, -5.858], [6.234, 4.156, -5.898], [2.08, 0.0, -5.921], [2.08, 4.156, -5.916], [6.233, 6.233, -4.298], [6.233, 2.078, -4.298], [2.078, 6.233, -4.298], [2.078, 2.078, -4.298], [0.0, 6.233, -2.695], [0.0, 2.078, -2.695], [4.156, 6.233, -2.695], [4.156, 2.078, -2.695], [0.0, 0.0, -1.348], [0.0, 4.156, -1.348], [4.156, 8.311, -1.348], [4.156, 4.156, -1.348], [6.233, 0.0, 0.0], [6.233, 4.156, 0.0], [2.078, 0.0, 0.0], [2.078, 4.156, 0.0], [6.233, 6.233, 1.603], [6.233, 2.078, 1.603], [2.078, 6.233, 1.603], [2.078, 2.078, 1.603], [0.0, 6.233, 3.206], [0.0, 2.078, 3.206], [4.156, 6.233, 3.206], [4.156, 2.078, 3.206], [0.0, 0.0, 4.554], [0.0, 4.156, 4.554], [4.156, 8.311, 4.554], [4.156, 4.156, 4.554], [6.235, -0.023, 5.936], [6.234, 4.188, 5.908], [2.077, -0.027, 5.844], [2.074, 4.157, 5.932], [2.005, 2.002, 7.447], [6.156, 2.105, 7.471], [2.187, 6.281, 7.499], [6.254, 6.216, 7.584], [8.232, 2.07, 9.096], [4.062, 2.073, 9.04], [0.115, 6.247, 9.119], [4.188, 6.284, 9.231], [0.808, 4.1, 10.277], [3.506, 4.135, 10.425], [8.233, 0.008, 10.488], [4.079, 0.146, 10.626], [6.276, 7.912, 12.109], [1.331, 1.273, 12.191], [2.867, 6.346, 12.25], [4.645, 2.881, 12.239], [7.77, 4.643, 12.261], [2.114, 3.788, 13.393], [5.381, 5.447, 13.496], [3.749, 0.488, 13.455], [7.048, 2.147, 13.526], [0.467, 7.102, 13.546], [4.551, 3.002, 14.529], [6.242, 7.953, 14.537], [1.256, 1.299, 14.568], [2.918, 6.284, 14.601], [7.942, 4.601, 14.604], [7.075, 6.287, 15.752], [5.41, 1.321, 15.752], [7.89, 0.468, 15.774], [4.596, 7.13, 15.778], [2.919, 2.142, 15.779], [6.24, 3.796, 15.774], [1.259, 5.453, 15.811], [0.433, 2.944, 15.798], [2.083, 7.956, 15.796], [3.749, 4.63, 15.813], [7.066, 2.131, 17.042], [3.755, 0.481, 17.038], [0.416, 7.124, 17.044], [5.419, 5.467, 17.044], [2.09, 3.786, 17.06], [7.906, 4.626, 18.223], [4.579, 2.968, 18.219], [1.258, 1.302, 18.225], [6.241, 7.952, 18.224], [2.917, 6.296, 18.225], [7.074, 2.133, 19.347], [3.748, 0.475, 19.348], [0.419, 7.123, 19.35], [5.413, 5.462, 19.349], [2.087, 3.797, 19.362], [0.421, 2.966, 20.602], [5.409, 1.307, 20.592], [2.086, 7.953, 20.598], [7.072, 6.29, 20.602], [3.752, 4.631, 20.598], [6.243, 3.797, 20.595], [2.919, 2.135, 20.598], [7.906, 0.475, 20.601], [4.576, 7.122, 20.598], [1.253, 5.462, 20.596], [7.904, 4.629, 21.848], [4.581, 2.967, 21.846], [1.259, 1.306, 21.847], [6.239, 7.956, 21.837], [2.914, 6.29, 21.846], [0.425, 7.126, 22.976], [5.408, 5.466, 22.975], [2.087, 3.796, 22.972], [7.076, 2.13, 22.976], [3.746, 0.471, 22.978], [7.91, 4.621, 24.154], [4.574, 2.975, 24.152], [1.256, 1.308, 24.156], [6.24, 7.954, 24.14], [2.917, 6.289, 24.154]]}}], "notes_on_the_results": {"notes": ["in cell 1 the two interfaces together are rich in the semiconductor's anions, as the search could choose among a face's endings and add atoms; a real contact with fewer to draw on could have another barrier", "the search could add or remove atoms at the chemical potentials given, as if from a reservoir, and the interface energy includes what that gained; had the two crystals been their only source, with pure elements left over or the alloy's proportions shifted, the same cells would give 2.51 J/m², or less if those elements reacted in turn", "along (001) this ordered alloy is a stack of pure planes, and the search tried only three of each face's four endings, so which parent compound's layer meets the contact, and a surplus of up to a plane, may come from that limit or from only a slight preference"]}, "run_times": ["structure search with the learned potential PET-MAD (150 atoms): 666 s on 16 vCPUs (AMD EPYC).", "r²SCAN relaxation in our DFT code (150 atoms): 313 s on 16 vCPUs (Intel Xeon).", "r²SCAN single point in our DFT code (150 atoms): 1,344 s on 16 vCPUs (AMD EPYC)."]}